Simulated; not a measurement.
{"formula": "LiGaS2", "space_group": "Pna2_1", "property": "the gap and the moments in a hybrid functional", "method": {"name": "a hybrid functional, starting from the crystal as relaxed in r²SCAN", "program": "dft", "settings": {"hybrid": "B3LYP"}, "run_in": "B3LYP", "as_run": ["The DFT code calculated the crystal as relaxed in r²SCAN, with no atom moved, in B3LYP, which has 20% exact exchange at every range, with parameters fitted to molecules."], "in_general": "Bands and any moments are made self-consistent in the hybrid from the ground state's magnetic order, with atoms held and without spin–orbit coupling. The less a crystal screens, the more exact exchange it needs. In our tests against 125 nonmagnetic solids' measured gaps, HSE06 was mostly nearer where PBE0 gave under 5 eV, which averaged 0.5 too wide. PBE0 was nearer above. Beyond 6.5 eV both fell short. The DFT code gives the levels and the moments, and our own scripts find the band edges among them."}, "notes": ["The DFT code calculated the crystal as relaxed in r²SCAN, with no atom moved, in B3LYP, which has 20% exact exchange at every range, with parameters fitted to molecules."], "structure": {"cell": {"a": 6.532, "b": 7.87, "c": 6.244}, "sites": [["Li", "4a", 0.0854, 0.1224, 0], ["Ga", "4a", 0.0734, 0.626, 0.0037], ["S", "4a", 0.0663, 0.6163, 0.3699], ["S", "4a", 0.0944, 0.1363, 0.3892]], "relaxed_in": "r²SCAN", "starting_structure": "a measured one from the Crystallography Open Database"}, "values": {"band_gap_by_B3LYP_in_eV": 4.54}, "notes_on_the_results": {"notes": ["Band gap (B3LYP): 4.54 eV, direct, at Γ. r²SCAN's own gap is 3.66 eV, and direct."]}, "run_times": {"this_calculation": ["B3LYP single point with band energies (16 atoms, 3×3×3 k-mesh, bands at 7 k-points): 37 s on 16 vCPUs (AMD EPYC)."]}}